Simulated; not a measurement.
{"material": "LuNiSi2", "space_group": "Cmcm (63)", "method": "Plane-wave PAW DFT in our DFT code, on a perfect, fully ordered crystal, which may really be disordered, or stable only at another pressure or temperature. The main method, r²SCAN, relaxed it at 0 K within its space group, and searched its primitive cell for a lower electronic or magnetic state. Its Fermi surface is in r²SCAN, PBEsol, LAK (the meta-GGA of Lebeda, Aschebrock and Kümmel), HSE06 and r²SCAN with spin–orbit coupling, all from that structure and any moments, with no further search. Spin–orbit coupling is left out unless it's named. The interpolated bands were cut into sheets at a row of energies, for a thermal mean at 295 K, and Chambers's formula was summed over the electrons' semiclassical orbits on them, without magnetic breakdown. Except in any section on phonons, the scattering isn't calculated. Every state is assumed to have either the same mean free path λ or the same relaxation time, whose size then cancels from the weak-field Hall coefficient. In r²SCAN with spin–orbit coupling the sheets are the program's coarser ones, since the run with the usual ones failed. The Hall tensors for assumed scattering in r²SCAN with spin–orbit coupling, at 295 K, and any bands' parts of them, come instead from further runs, in which our own code summed the weak-field limit of Chambers's formula over the sheets' triangles, with no orbits. Those sheets were cut at the usual accuracy, though in r²SCAN with spin–orbit coupling without the program's optional refinement.", "definitions": "The Hall tensor R is that of E = (R B) × J, and is negative for electrons. Its mean is a third of its trace. The Hall density is 1/|eR|, from that mean, and counts the carriers only for a single round pocket. ρλ is the resistivity times an equal path, and its mean is that of the mean conductivity. The Hall mobility is the size of the mean R over the mean resistivity, so in an anisotropic metal it mixes directions. It's left out where the anisotropy is extreme, or puts it above the mobility for every choice of axes. The ballistic conductance is per area of the named plane. x lies along a, y in the plane of a and b, and z at right angles to both.", "tests": "Our tests, as shares of a Hall tensor's largest component (or of 0.5e-10 m³/C, if that is more), for assumed scattering: in the main method, finer meshes and sheets moved about 4,000 metals' tensors at 0 K by a median 0.3%, about one in 100 by over 10%, and the worst by 56%. Our own sum over the triangles stands in for the orbits where the usual sheets failed, where ρλ differs over tenfold between directions, or where the tensors at 0 and 295 K lie very far apart. In PBEsol, VASP with BoltzTraP2 repeated 131 cells of up to 8 atoms within a median 2.5% for equal paths and 5% for equal times, though a tenth were over about 20% off, and the worst 73%. The finer settings moved the mean transverse magnetoresistance at 100 T nm by a median 0.3% of itself and up to 20%, where it's over 0.001%. HSE06's k-mesh is twice as coarse as the others', and neither it nor the phonons' meshes were tested.", "lab_check": "Our Hall coefficients missed their lab check, which was fixed beforehand for equal paths. In 15 nonmagnetic compounds at room temperature, two of them silicides and none an aluminide, the main method's differed from the measured ones by a median 59%, with one sign wrong, and 5 of 14 elements' signs were wrong too. For equal times the compounds' differed by 57%, with no sign wrong. With the phonons' own scattering they differed by 39%, with no sign wrong, in the 14 that gave a value. Most of the measurements are of films or were read off figures, and three doubtful ones were left out. Other studies of three of our worst misses, which we looked for only afterwards, differ from those used by up to tenfold and lie nearer to ours, so these figures may overstate our errors up to twofold.", "doubts": ["Some of these results are doubtful; see the notes after them."], "with_the_phonons'_scattering": "Its phonons weren't calculated, so its stability is unchecked too.", "Hall_coefficient_at_295_K_for_assumed_scattering_1e-10_m3_C": {"r²SCAN": {"equal_mean_free_paths": {"field along a": 3.58, "field along b": 1.02, "field along c": 0.671, "mean": 1.76}, "equal_relaxation_times": {"field along a": 2.99, "field along b": -0.115, "field along c": 1.75, "mean": 1.54}}, "PBEsol": {"equal_mean_free_paths": {"field along a": 3.07, "field along b": 0.652, "field along c": 0.61, "mean": 1.44}, "equal_relaxation_times": {"field along a": 2.92, "field along b": -0.461, "field along c": 1.81, "mean": 1.43}}, "LAK": {"equal_mean_free_paths": {"field along a": 3.73, "field along b": 0.922, "field along c": 0.596, "mean": 1.75}, "equal_relaxation_times": {"field along a": 3.06, "field along b": -0.128, "field along c": 1.71, "mean": 1.55}}, "HSE06": {"equal_mean_free_paths": {"field along a": 4.21, "field along b": 0.907, "field along c": 0.378, "mean": 1.83}, "equal_relaxation_times": {"field along a": 3.31, "field along b": -0.296, "field along c": 1.2, "mean": 1.41}}, "r²SCAN with spin–orbit coupling": {"equal_mean_free_paths": {"field along a": 3.69, "field along b": 1.09, "field along c": 0.667, "mean": 1.81}, "equal_relaxation_times": {"field along a": 3.18, "field along b": -0.047, "field along c": 1.97, "mean": 1.7}}}, "its_mean_for_equal_paths": {"sign": "All 5 methods with a value have it positive, though they share that assumption.", "range_across_methods_1e-10_m3_C": 0.39, "as_percent_of_their_mean_size": 23.0}, "from_that_mean": {"r²SCAN": {"sign": "as of holes", "Hall_density_1e22_per_cm3": 3.55, "Hall_density_per_atom": 0.547, "Hall_mobility_for_each_nm_of_path_cm2_V_s": 1.24}, "PBEsol": {"sign": "as of holes", "Hall_density_1e22_per_cm3": 4.32, "Hall_density_per_atom": 0.666, "Hall_mobility_for_each_nm_of_path_cm2_V_s": 1.05}, "LAK": {"sign": "as of holes", "Hall_density_1e22_per_cm3": 3.57, "Hall_density_per_atom": 0.55, "Hall_mobility_for_each_nm_of_path_cm2_V_s": 1.23}, "HSE06": {"sign": "as of holes", "Hall_density_1e22_per_cm3": 3.41, "Hall_density_per_atom": 0.525, "Hall_mobility_for_each_nm_of_path_cm2_V_s": 1.27}, "r²SCAN with spin–orbit coupling": {"sign": "as of holes", "Hall_density_1e22_per_cm3": 3.44, "Hall_density_per_atom": 0.53, "Hall_mobility_for_each_nm_of_path_cm2_V_s": 1.27}}, "by_band_in_r²SCAN_for_equal_paths": {"about": "The bands near the Fermi level, upwards in energy, but for those with next to no part. Two that a screw axis sticks together on a face of the zone count as one.", "bands": [{"percent_of_the_conductivity": 28.5, "part_of_the_mean_Hall_coefficient_1e-10_m3_C": 2.43}, {"percent_of_the_conductivity": 71.5, "part_of_the_mean_Hall_coefficient_1e-10_m3_C": -0.668}]}, "magnetoresistance": {"about": "The rise of the resistivity in a field, in % and to no finer than 0.001, for equal paths. It depends only on the field times the path. A mean is over fields and currents along x, y and z. These values have no lab check.", "transverse_mean": {"r²SCAN": {"100 T nm": 1.9, "1000 T nm": 45.0}, "PBEsol": {"100 T nm": 2.1, "1000 T nm": 48.0}, "LAK": {"100 T nm": 1.9, "1000 T nm": 45.0}, "HSE06": {"100 T nm": 1.7, "1000 T nm": 42.0}, "r²SCAN with spin–orbit coupling": {"100 T nm": 1.8, "1000 T nm": 45.0}}, "longitudinal_mean": {"r²SCAN": {"100 T nm": 0.86, "1000 T nm": 16.0}, "PBEsol": {"100 T nm": 0.88, "1000 T nm": 17.0}, "LAK": {"100 T nm": 0.85, "1000 T nm": 16.0}, "HSE06": {"100 T nm": 0.75, "1000 T nm": 15.0}, "r²SCAN with spin–orbit coupling": {"100 T nm": 0.75, "1000 T nm": 16.0}}, "in_r²SCAN_at_100_T_nm": {"field along x": {"current along x": 0.59, "current along y": 2.8, "current along z": 1.6}, "field along y": {"current along x": 1.3, "current along y": 1.2, "current along z": 2.2}, "field along z": {"current along x": 1.0, "current along y": 2.5, "current along z": 0.75}}}, "Fermi_surface": {"r²SCAN": {"rho_lambda_1e-16_ohm_m2": {"along a": 13.1, "along b": 19.5, "along c": 12.0, "mean": 14.2}, "mean_speed_1e5_m_s": 7.09, "ballistic_conductance_1e15_S_m2": {"(001)": 0.591, "(100)": 0.547, "(010)": 0.426, "(110)": 0.547, "(101)": 0.56, "(011)": 0.588, "(111)": 0.559}}, "PBEsol": {"rho_lambda_1e-16_ohm_m2": {"along a": 12.3, "along b": 18.0, "along c": 12.2, "mean": 13.7}, "mean_speed_1e5_m_s": 6.59, "ballistic_conductance_1e15_S_m2": {"(001)": 0.593, "(100)": 0.575, "(010)": 0.45, "(110)": 0.574, "(101)": 0.576, "(011)": 0.59, "(111)": 0.576}}, "LAK": {"rho_lambda_1e-16_ohm_m2": {"along a": 13.0, "along b": 19.7, "along c": 12.0, "mean": 14.2}, "mean_speed_1e5_m_s": 7.17, "ballistic_conductance_1e15_S_m2": {"(001)": 0.59, "(100)": 0.549, "(010)": 0.424, "(110)": 0.548, "(101)": 0.562, "(011)": 0.586, "(111)": 0.561}}, "HSE06": {"rho_lambda_1e-16_ohm_m2": {"along a": 13.3, "along b": 20.1, "along c": 12.1, "mean": 14.4}, "mean_speed_1e5_m_s": 8.36, "ballistic_conductance_1e15_S_m2": {"(001)": 0.586, "(100)": 0.539, "(010)": 0.415, "(110)": 0.54, "(101)": 0.55, "(011)": 0.582, "(111)": 0.549}}, "r²SCAN with spin–orbit coupling": {"rho_lambda_1e-16_ohm_m2": {"along a": 13.1, "along b": 19.7, "along c": 12.2, "mean": 14.3}, "mean_speed_1e5_m_s": 7.01, "ballistic_conductance_1e15_S_m2": {"(001)": 0.583, "(100)": 0.546, "(010)": 0.422, "(110)": 0.545, "(101)": 0.556, "(011)": 0.58, "(111)": 0.555}}}, "at_0_K": {"Hall_coefficient_1e-10_m3_C": {"r²SCAN": {"equal_mean_free_paths": {"field along a": 3.82, "field along b": 1.14, "field along c": 0.786, "mean": 1.92}, "equal_relaxation_times": {"field along a": 3.04, "field along b": -0.191, "field along c": 1.65, "mean": 1.5}}}, "largest_change_of_a_component_with_finer_meshes_and_sheets_in_r²SCAN": {"equal_mean_free_paths": {"1e-10_m3_C": 0.008, "percent_of_the_largest_component": 0.2}, "equal_relaxation_times": {"1e-10_m3_C": 0.009, "percent_of_the_largest_component": 0.3}}}, "copper_calculated_likewise": {"Hall_coefficient_at_295_K_1e-10_m3_C": {"with_the_phonons'_scattering": {"r²SCAN": -0.399, "PBEsol": -0.389, "RPBE": -0.477}, "equal_mean_free_paths": {"r²SCAN": -0.357, "PBEsol": -0.358, "LAK": -0.35, "HSE06": -0.375}, "equal_relaxation_times": {"r²SCAN": -0.452, "PBEsol": -0.453, "LAK": -0.444, "HSE06": -0.472}}, "transverse_magnetoresistance_at_100_T_nm_percent": {"r²SCAN": 0.027, "PBEsol": 0.027, "LAK": 0.027, "HSE06": 0.028}}, "structure_in_r²SCAN": {"conventional_cell": {"lengths_A": [3.8616, 16.4567, 3.8799], "angles_deg": [90.0, 90.0, 90.0]}, "primitive_vectors_A": [[1.9308, -8.2283, 0.0], [1.9308, 8.2283, 0.0], [0.0, 0.0, 3.8799]], "fractional_sites": [["Lu", 0.8952, 0.1048, 0.25], ["Lu", 0.1048, 0.8952, 0.75], ["Ni", 0.6749, 0.3251, 0.25], ["Ni", 0.3251, 0.6749, 0.75], ["Si", 0.54, 0.46, 0.25], ["Si", 0.46, 0.54, 0.75], ["Si", 0.2505, 0.7495, 0.25], ["Si", 0.7495, 0.2505, 0.75]]}, "notes_on_the_results": {"doubts": ["In HSE06 the program warned of a possible lower state, with a gap or unpaired spins, though true metals can get that warning too. None was searched for.", "For a field along at least one axis, the Hall coefficient's sign depends on the scattering."]}, "run_times": ["r²SCAN relaxation of the crystal, with a search for lower electronic states, in our DFT code (8 atoms): 457 s on 32 vCPUs (AMD EPYC 9755).", "r²SCAN Fermi sheets at 295 K, with their orbits in a magnetic field, in our DFT code (8 atoms): 498 s on 16 vCPUs (AMD EPYC 9755).", "r²SCAN Fermi sheets at 0 K, with their orbits in a magnetic field, in our DFT code, 2 runs (8 atoms): 78 to 163 s each on 16 vCPUs (AMD EPYC 9755).", "PBEsol Fermi sheets at 295 K, with their orbits in a magnetic field, in our DFT code (8 atoms): 165 s on 16 vCPUs (AMD EPYC).", "LAK Fermi sheets at 295 K, with their orbits in a magnetic field, in our DFT code (8 atoms): 173 s on 16 vCPUs (AMD EPYC).", "HSE06 Fermi sheets at 295 K, with their orbits in a magnetic field, in our DFT code (8 atoms): 204 s on 16 vCPUs (AMD EPYC 9R45).", "r²SCAN with spin–orbit coupling Fermi sheets at 295 K, with their orbits in a magnetic field, in our DFT code, in which at least one calculation stopped for want of memory: 692 s on 16 vCPUs (Intel Xeon).", "r²SCAN with spin–orbit coupling Fermi sheets at 295 K, with their orbits in a magnetic field, in our DFT code (8 atoms): 99 s on 16 vCPUs (AMD EPYC).", "r²SCAN with spin–orbit coupling Fermi sheets at 295 K, for the sum over their triangles, in our DFT code (8 atoms): 423 s on 16 vCPUs (Intel Xeon)."]}